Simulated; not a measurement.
{"formula": "Y3Ir2In", "space_group": "P4/mmm", "property": "orbital make-up of the electronic states", "method": {"name": "r²SCAN, with Löwdin's projections of the states", "program": "our DFT code", "known_error": "In our tests on 61 crystals, our DFT code and VASP agreed within 0.05 eV on a centre and 1 point on a share nine times in ten, but another choice of orbitals often changes a share by 10 to 60% of itself, and typically moves a centre by 0.1 eV, or by 0.3 for an early metal's d and 0.7 for a metal's p."}, "notes": ["Our DFT code projects the states on free atoms' orbitals, made orthogonal by Löwdin's method, and our own script averages over energy, so counts and shares are approximate.", "A shell's centre is the mean energy of the middle 80% of its filled states, over all its element's atoms, and its marks are the means around their 10% and 90% points. Its count includes its share of the bonds, so a formally empty shell has one too.", "Energies are from the Fermi level, and states are counted down to −12 eV, or −17 for Y 4d, In 5s and In 5p. A shell may have gaps between its marks, so its centre is a mean and needn't be a level. Weight in a distant band can pull a mark far out, and the centre too.", "Densities of states are of both spins, and are converged to about 5%, except beside narrow peaks and in dips. Those at the Fermi level are averaged over about 0.1 eV, so beside a steep edge they take in its tail.", "The rest of the states lies in shells that aren't named, such as most elements' outer s, or in no orbital, as between the atoms. Most metals' empty p shells aren't projected on, so their neighbours' counts and shares take in part of that weight.", "The d shell of Y is wide enough to take in part of the neighbours' states, so its weight in the filled states and at the Fermi level can be too high.", "These states are calculated without spin–orbit coupling, which would split In 5p and Ir 5d."], "caution": "The crystal's structure or ground state is in some doubt; see the notes after the results.", "structure": {"cell": {"a": 3.382, "c": 11.691}, "sites": [["Y", "1a", 0, 0, 0], ["Y", "2g", 0, 0, 0.2968], ["Ir", "2h", 0.5, 0.5, 0.1524], ["In", "1d", 0.5, 0.5, 0.5]], "relaxed_in": "r²SCAN", "starting_structure": "a calculated one from the Alexandria database"}, "values": {"filled_shells": {"Y 4d": {"electrons_per_atom": 2.1, "centre_eV": -2.75, "lower_mark_eV": -4.8, "upper_mark_eV": -0.8}, "Ir 5d": {"electrons_per_atom": 8.1, "centre_eV": -2.75, "lower_mark_eV": -3.8, "upper_mark_eV": -1.6}, "In 5s": {"electrons_per_atom": 1.2, "centre_eV": -5.61, "lower_mark_eV": -7.5, "upper_mark_eV": -2.6}, "In 5p": {"electrons_per_atom": 2.3, "centre_eV": -2.09, "lower_mark_eV": -5.6, "upper_mark_eV": -0.5}}, "states_at_the_fermi_level_per_eV_per_atom": 0.44, "mean_states_per_eV_per_atom_in_ranges_from_the_fermi_level": {"−1.5 to 0 eV": 0.47, "−0.3 to 0 eV": 0.28, "0 to 0.3 eV": 0.56, "0 to 1.5 eV": 0.66}, "shares_at_the_fermi_level_percent": {"Ir 5d": 37, "Y 4d": 33, "In 5p": 14, "In 5s": 2, "the rest": 14}, "states_at_the_fermi_level_per_eV_per_atom_of_its_element": {"Y 4d": 0.29, "Ir 5d": 0.49, "In 5s": 0.045, "In 5p": 0.36}}, "ground_state": {"method": "r²SCAN", "program": "our DFT code", "energy_above_hull_meV_per_atom": 32, "magnetic_order": "antiferromagnetic", "kind_of_order_is_decided_in_this_method": false}, "notes_on_the_results": {"notes": ["Within 1.5 eV of the Fermi level the density of states, per eV and atom and averaged over about 0.1 eV, is highest (0.92) at the upper end of that range. Within 1.5 eV of the Fermi level it is lowest (0.21) at −0.20 eV.", "The remaining notes are on the crystal's structure and ground state.", "The magnetic order is undecided, since the lowest states are too close to rank with confidence. DFT often gives a metal weak moments that the real one lacks, so this one's may not be real."]}, "run_times": {"this_property": ["Our DFT code, r²SCAN single point with density of states, 3 runs (6 atoms, 2,166-point k-mesh for the density of states, spin-polarised): from 27 s (363 k-points) to 76 s (1,280 k-points) on 16 vCPUs (AMD EPYC), summing to 2.5 min."]}}